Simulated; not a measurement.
{"formula": "Sc6MgPd5", "space_group": "Immm", "property": "electric field gradients and quadrupole couplings", "method": {"name": "r²SCAN", "program": "our DFT code", "known_error": "In our tests on 74 crystals, 83 quadrupole couplings of various elements lay typically 10% from the measured ones, and within 25% four times in five, though small ones can be far off."}, "notes": ["The gradients are for atoms at rest. Vzz is the tensor's principal value of largest size. A coupling is the size of eQVzz/h, for the isotope's tabulated quadrupole moment Q (Stone, IAEA, INDC(NDS)-0833, 2021). A site's number counts its element's sites in the structure's order."], "caution": "Some of these results are doubtful; see the notes after them.", "structure": {"cell": {"a": 4.69, "b": 6.71, "c": 14.088}, "sites": [["Sc", "4g", 0, 0.2653, 0], ["Sc", "8l", 0, 0.2424, 0.3283], ["Mg", "2b", 0, 0.5, 0.5], ["Pd", "2c", 0.5, 0.5, 0], ["Pd", "4i", 0, 0, 0.1541], ["Pd", "4j", 0.5, 0, 0.3274]], "relaxed_in": "r²SCAN", "starting_structure": "a calculated one from the Alexandria database"}, "values": {"sites": {"Sc1": {"Vzz_1e21_V_per_m2": -1.02, "asymmetry": 0.63, "Vzz_axis": "along c", "isotope": "45Sc", "quadrupole_coupling_size_MHz": 5.43, "highest_NQR_line_MHz": 1.12}, "Sc2": {"Vzz_1e21_V_per_m2": 0.94, "asymmetry": 0.34, "Vzz_axis": "along its bonds to Mg and Pd", "isotope": "45Sc", "quadrupole_coupling_size_MHz": 4.99, "highest_NQR_line_MHz": 1.06}, "Mg": {"Vzz_1e21_V_per_m2": -0.28, "asymmetry": 0.14, "isotope": "25Mg", "quadrupole_coupling_size_MHz": 1.37, "highest_NQR_line_MHz": 0.409}, "Pd1": {"Vzz_1e21_V_per_m2": -6.03, "asymmetry": 0.71, "isotope": "105Pd", "quadrupole_coupling_size_MHz": 96.2, "highest_NQR_line_MHz": 26.7}, "Pd2": {"Vzz_1e21_V_per_m2": -2.92, "asymmetry": 0.87, "isotope": "105Pd", "quadrupole_coupling_size_MHz": 46.7, "highest_NQR_line_MHz": 12.6}, "Pd3": {"Vzz_1e21_V_per_m2": null}}}, "ground_state": {"method": "r²SCAN", "program": "our DFT code", "energy_above_hull_meV_per_atom": 23, "magnetic_order": "none"}, "notes_on_the_results": {"notes": ["In 10²¹ V/m², Vzz comes out as −0.31 (asymmetry 0.87) at Pd3. That isn't given as a value, since it changes much with the k-points.", "The gradient at Pd1 and Pd2 is what is left of large parts that cancel. In our repeats of gradients over 0.3 × 10²¹ V/m² that passed our other checks, our DFT code's and VASP's sizes differed by over a quarter at 3 of 36 sites of Pd and 12 of 55 of Pt.", "At Mg, Pd1 and Pd2, a coarser mesh of k-points may change the gradient by up to a quarter, or by 0.04 × 10²¹ V/m² where it is small.", "Where the asymmetry is near 1, Vzz's sign and axis say little."]}, "run_times": {"this_property": ["Our DFT code, r²SCAN single point with electric field gradients, 2 runs (12 atoms): 12 s (432 k-points) and 21 s (960 k-points) on 16 vCPUs (AMD EPYC)."]}}